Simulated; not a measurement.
{"formula": "Sm2O3", "space_group": "P-3m1", "property": "lattice thermal conductivity", "of": {"temperature_K": 600}, "method": {"name": "the phonons' Boltzmann equation with three-phonon, four-phonon and isotope scattering, and wave-like tunnelling between branches, on forces from r²SCAN", "program": "Our DFT code, phono3py 4.13 and FourPhonon 1.3, with our own scripts for the force constants", "known_error": "In our test of r²SCAN near 300 K on 7 crystals with such strongly damped phonons, it was typically a factor of 1.4 from the measured value, and mostly too low."}, "notes": ["The conductivity is a mean over directions, for the perfect lattice as it is at 0 K, whether or not that survives to this temperature.", "The force constants were fitted to the forces in 114 randomly displaced supercells, with Born charges found by perturbation theory in our DFT code with r²SCAN.", "The strongest bonds set the cubic forces' share, which says little of a loosely held atom.", "The carriers' medians are weighted by the heat that each mode carries, and that of the free path needn't be the product of the other two. These medians follow whichever modes still carry the heat, so more scattering can raise them.", "Branches are counted from the lowest at each wavevector.", "The phonons' mesh has 2,475 wavevectors, and a listed mode's share of the heat is that of all its equivalent wavevectors together. The modes nearest Γ also stand for the longer waves that the mesh misses, so their shares, and those of the lowest frequencies, depend on the mesh. The four-phonon rates are sampled at random, so the lifetime and share of a mode that is scattered mostly that way can be far off.", "Tunnelling between branches is in the conductivity, and is left out of the shares of the heat and of the medians.", "The 4f levels of Sm, which scatter phonons and hold heat in a real crystal, are left out.", "Wavevectors q are in the reciprocal axes of the conventional cell.", "Our tests of these vibrations against measurement had no crystal with a partly filled 4f shell in the core.", "The remaining notes are on the crystal's structure and ground state.", "A real form can lie above another if it is made at high pressure or temperature. DFT can also misrank two forms, as r²SCAN puts rutile above anatase, and hcp Co above bcc.", "Sm is calculated as trivalent, with its 4f electrons held in the core, so their moment and levels are left out. Its PAW file is pslibrary's, regenerated with an added f projector that was set by agreement with VASP.", "Sm's empty 4f level may really lie below the conduction band, and narrow the gap.", "The gap in r²SCAN is usually too narrow, unless a real 4f level lies inside it."], "caution": "Some of these results are doubtful; see the notes after them.", "structure": {"cell": {"a": 3.777, "c": 5.941}, "sites": [["Sm", "2d", "1/3", "2/3", 0.2483], ["O", "1a", 0, 0, 0], ["O", "2d", "1/3", "2/3", 0.6456]], "relaxed_in": "r²SCAN", "starting_structure": "a calculated one from the Materials Project"}, "values": {"conductivity_W_per_m_K": 2.8, "conductivity_by_axis_W_per_m_K": {"a": 2.9, "b": 2.9, "c": 2.7}, "isotopically_pure_conductivity_W_per_m_K": 2.8, "conductivity_in_100_nm_grains_W_per_m_K": 2.4, "conductivity_by_axis_within_one_100_nm_grain_W_per_m_K": {"a": 2.5, "b": 2.5, "c": 2.2}, "frequency_below_which_heat_is_carried_in_100_nm_grains_cm-1": {"50%": 87, "90%": 375}, "percent_of_heat_by_the_lowest_three_branches_in_100_nm_grains": 60, "lattice_thermal_diffusivity_mm2_per_s": 1.0, "isochoric_heat_capacity_MJ_per_m3_K": 2.68, "heat_carriers": {"median_free_path_nm": 6.2, "median_speed_km_per_s": 3.1, "median_lifetime_ps": 2.1, "percent_of_heat_capacity_that_carries_half_the_heat": 1.8}, "frequency_below_which_heat_is_carried_cm-1": {"50%": 70, "90%": 361}, "percent_of_heat_by_frequency_cm-1": {"0 to 50": 34, "50 to 100": 29, "100 to 150": 13, "150 to 200": 6, "200 to 250": 3, "250 to 300": 3, "300 to 350": 2, "350 to 400": 4, "400 to 450": 3, "over 450": 3}, "percent_of_heat_by_branch": {"1": 18, "2": 27, "3": 21, "4": 5, "5": 7, "6": 5, "7 to 15": 17}, "modes_that_carry_the_most_heat": [{"branch": 3, "at": "q = (1/15, 0, 0)", "equivalent_wavevectors": 6, "frequency_cm-1": 38, "speed_km_per_s": 5.8, "lifetime_ps": 12, "percent_of_heat": 4.4}, {"branch": 1, "at": "q = (0, 1/15, 1/11)", "equivalent_wavevectors": 6, "frequency_cm-1": 25, "speed_km_per_s": 3.6, "lifetime_ps": 35, "percent_of_heat": 4.1}, {"branch": 2, "at": "q = (0, 1/15, 1/11)", "equivalent_wavevectors": 6, "frequency_cm-1": 30, "speed_km_per_s": 3.5, "lifetime_ps": 35, "percent_of_heat": 3.9}, {"branch": 1, "at": "q = (1/15, 0, 0)", "equivalent_wavevectors": 6, "frequency_cm-1": 17, "speed_km_per_s": 3.3, "lifetime_ps": 19, "percent_of_heat": 2.3}, {"branch": 3, "at": "q = (1/15, 0, 1/11)", "equivalent_wavevectors": 6, "frequency_cm-1": 51, "speed_km_per_s": 5.9, "lifetime_ps": 7.3, "percent_of_heat": 2.3}, {"branch": 2, "at": "q = (1/15, 1/15, 1/11)", "equivalent_wavevectors": 12, "frequency_cm-1": 39, "speed_km_per_s": 3.8, "lifetime_ps": 9.3, "percent_of_heat": 2.0}, {"branch": 3, "at": "q = (0, 0, 1/11)", "equivalent_wavevectors": 2, "frequency_cm-1": 23, "speed_km_per_s": 4.5, "lifetime_ps": 33, "percent_of_heat": 1.9}, {"branch": 2, "at": "q = (1/15, 0, 0)", "equivalent_wavevectors": 6, "frequency_cm-1": 20, "speed_km_per_s": 3.4, "lifetime_ps": 11, "percent_of_heat": 1.5}], "heat_capacity_weighted_anharmonic_linewidth_percent_of_frequency": 6.7, "cubic_forces_at_classical_thermal_displacements_percent_of_harmonic": 22, "four_phonon_percent_of_heat_carrying_phonons_scattering": 22, "tunnelling_percent_of_conductivity": 15}, "ground_state": {"method": "r²SCAN", "program": "our DFT code", "energy_above_hull_meV_per_atom": 18, "magnetic_order_without_4f_moments": "none"}, "notes_on_the_results": {"notes": ["The conductivity would be 27% higher without four-phonon scattering, and unchanged in the relaxation-time approximation.", "Our own correction for the longest sound waves, which phono3py's mesh samples poorly, gives 8% of the conductivity.", "The grains' walls are taken to scatter every phonon. The conductivity in grains includes 0.41 W/(m K) of tunnelling, which was calculated again with the walls' scattering added to the modes' widths. The values by axis within one grain include tunnelling.", "Tunnelling isn't calculated again for the mean values without four-phonon scattering and with one isotope of each element, but is held at 0.41 W/(m K).", "By the fitted force constants, the lowest optical mode at Γ is 107 cm⁻¹, moving the atoms mostly perpendicular to c, with 97% of its kinetic energy on Sm; and the lowest mode of the waves that double the cell, at A, is 63 cm⁻¹, moving the atoms mostly perpendicular to c, with 93% of its kinetic energy on Sm. A mode can be low because its atoms are heavy, so these shares needn't show which atom is held most loosely.", "At 600 K its phonons are strongly damped. Heat then also shifts their frequencies, which is left out, and can change the value by a third or more.", "A separate calculation of its harmonic spectrum, by frozen waves, found no imaginary mode at its own wavevectors.", "The remaining notes are on the crystal's structure and ground state.", "The crystal lies 18 meV per atom above another structure of this formula, a measured one (COD 1537836) in space group Ia-3."]}, "run_times": {"this_property": ["Drawing of randomly displaced supercells: 1 s on 4 vCPUs (AMD EPYC).", "Our DFT code, r²SCAN single point, 118 runs: from 9 s (20 atoms, 2×2×2 k-mesh) to 37 s (30 atoms, 18 k-points) on 4 vCPUs (Intel Xeon), summing to 33 min.", "Our DFT code, r²SCAN DFPT permittivity and Born charges with their ground state (5 atoms, 144 k-points, 144-point k-mesh for the field's response in a reduced basis, 1,152-point k-mesh for the sum of the electric susceptibility): 1.7 min on 4 vCPUs (Intel Xeon).", "phono3py and FourPhonon, phonon Boltzmann transport with three-phonon scattering and randomly sampled four-phonon processes, after a fit of force constants to given forces (5 atoms, 2,475 three-phonon q-points): 2.4 min on 16 vCPUs (AMD EPYC).", "Together these used 3.0 vCPU-hours."]}}